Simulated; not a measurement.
{"formula": "Sr2RhIr", "space_group": "Cm", "property": "plasma frequency and Fermi velocity", "method": {"name": "r²SCAN+rVV10", "program": "The DFT code and BoltzTraP2 26.3.1", "known_error": "In our tests on 28 metals, its plasma frequencies missed the measured ones by 13% in the median and were mostly too high, most of all in the magnets Fe and FeSn, at 1.7 and 2.6 times the measured."}, "notes": ["BoltzTraP2 interpolated the bands from 614 irreducible k-points. The sums over the Fermi surface are at 300 K, without spin–orbit coupling. The plasma frequency is Drude's, unscreened. All electrons are taken to have one mean free path λ, which isn't calculated. Correlations that make electrons heavier are left out.", "These are the figures of the magnetic order that is given, and can change much with that order.", "The remaining notes are on the crystal's structure and ground state.", "The magnetic orders were compared without spin–orbit coupling, which is strong on Rh and Ir, and can change which is lowest.", "r²SCAN+rVV10 can give a metal moments that are too large, or that the real one lacks, and can choose the wrong order."], "caution": "The crystal's structure or ground state is in some doubt; see the notes after the results.", "structure": {"cell": {"a": 7.513, "b": 4.271, "c": 8.501, "beta": 106.82}, "sites": [["Sr", "2a", 0, 0, 0], ["Sr", "2a", 0.1623, 0, 0.4961], ["Rh", "2a", 0.4181, 0, 0.2477], ["Ir", "2a", 0.7441, 0, 0.2484]], "relaxed_in": "r²SCAN+rVV10", "starting_structure": "a calculated one from the Alexandria database"}, "values": {"plasma_frequency_eV": 3.09, "rms_fermi_velocity_1e5_m_per_s": 3.93, "resistivity_times_mean_free_path_1e-16_ohm_m2": 21.8, "lowest_plasma_frequency_eV": 1.23, "highest_plasma_frequency_eV": 3.86, "resistivity_times_mean_free_path_along_best_axis_1e-16_ohm_m2": 14.5, "resistivity_times_mean_free_path_along_worst_axis_1e-16_ohm_m2": 139}, "ground_state": {"method": "r²SCAN+rVV10", "program": "dft", "energy_above_hull_meV_per_atom": 59, "magnetic_order": "antiferromagnetic", "kind_of_order_is_decided_in_this_method": false}, "notes_on_the_results": {"notes": ["The plasma frequency is 3.86 eV along a, 3.51 along b and 1.23 normal to the ab plane, with a root mean square of 3.09. On their own k-mesh, these sums have 0.77 states per eV and atom at the Fermi level.", "The resistivity times λ is 14.5 × 10⁻¹⁶ Ω m² along a, 16.2 along b and 139 normal to the ab plane, with a harmonic mean of 21.8.", "The remaining notes are on the crystal's structure and ground state.", "The crystal's structure is within 0.1 Å of space group R3m.", "The magnetic order is undecided, since the lowest states are too close to rank with confidence."]}, "run_times": {"this_property": ["r²SCAN+rVV10 single point with band energies, 5 runs (8 atoms, 960 k-points, spin-polarised): from 64 s (bands at 82 k-points) to 3.0 min (bands at 614 k-points) on 16 vCPUs, summing to 9.3 min.", "BoltzTraP2, band interpolation and Boltzmann transport, 3 runs (8 atoms, 18 bands): from 5 s (82 irreducible k-points) to 8 s (614 irreducible k-points) on 4 vCPUs (AMD EPYC), summing to 18 s.", "Together these used 2.5 vCPU-hours."]}}